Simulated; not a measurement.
{"formula": "CaSiTeO6", "space_group": "P-31c", "property": "orbital make-up of the electronic states", "method": {"name": "r²SCAN, with Löwdin's projections of the states", "program": "our DFT code", "known_error": "In our tests on 61 crystals, our DFT code and VASP agreed within 0.05 eV on a centre and 1 point on a share nine times in ten, but another choice of orbitals often changes a share by 10 to 60% of itself, and typically moves a centre by 0.1 eV, or by 0.3 for an early metal's d and 0.7 for a metal's p."}, "notes": ["Our DFT code projects the states on free atoms' orbitals, made orthogonal by Löwdin's method, and our own script averages over energy, so counts and shares are approximate.", "A shell's centre is the mean energy of the middle 80% of its filled states, over all its element's atoms, and its marks are the means around their 10% and 90% points. Its count includes its share of the bonds, so a formally empty shell has one too.", "What a shell has below the lowest energy that is counted, as in the 2s bands of N, O and F, is left out, so its count can be short.", "Energies are from the valence-band top, and states are counted down to −12 eV, or −17 for Te 5s. A shell may have gaps between its marks, so its centre is a mean and needn't be a level. Weight in a distant band can pull a mark far out, and the centre too.", "The shares of the highest filled and the lowest empty state are means over any states that are degenerate with them. Those within 0.3 eV can differ, since a flatter band nearby can outweigh that state.", "The rest of the states lies in shells that aren't named, such as most elements' outer s, or in no orbital, as between the atoms. Most metals' empty p shells aren't projected on, so their neighbours' counts and shares take in part of that weight.", "The empty d shell of Ca is projected on for the shares, and not for the counts.", "The d shell of Ca is wide enough to take in part of the neighbours' states, so its weight in the filled states can be too high.", "These states are calculated without spin–orbit coupling, which would split Te 5p.", "The remaining notes are on the crystal's structure and ground state.", "The gap in r²SCAN is typically 20 to 30% too narrow, by our tests."], "structure": {"cell": {"a": 4.922, "c": 10.139}, "sites": [["Ca", "2b", 0, 0, 0], ["Si", "2c", "1/3", "2/3", 0.25], ["Te", "2d", "2/3", "1/3", 0.25], ["O", "12i", 0.0193, 0.385, 0.1482]], "relaxed_in": "r²SCAN", "starting_structure": "a calculated one from the Alexandria database"}, "values": {"filled_shells": {"Si 3p": {"electrons_per_atom": 0.8, "centre_eV": -4.36, "lower_mark_eV": -5.9, "upper_mark_eV": -2.7}, "Te 5s": {"electrons_per_atom": 0.7, "centre_eV": -9.2, "lower_mark_eV": -9.9, "upper_mark_eV": -7.3}, "Te 5p": {"electrons_per_atom": 1.3, "centre_eV": -5.0, "lower_mark_eV": -6.0, "upper_mark_eV": -2.7}, "O 2p": {"electrons_per_atom": 5.1, "centre_eV": -2.19, "lower_mark_eV": -5.6, "upper_mark_eV": -0.3}}, "shares_within_0.3_eV_of_the_valence_band_top_percent": {"O 2p": 97, "Ca 3d": 1, "the rest": 2}, "shares_within_0.3_eV_of_the_conduction_band_bottom_percent": {"O 2p": 38, "Te 5s": 29, "the rest": 32}, "shares_of_the_highest_filled_state_percent": {"O 2p": 98, "the rest": 2}, "shares_of_the_lowest_empty_state_percent": {"O 2p": 34, "Te 5s": 27, "the rest": 39}}, "ground_state": {"method": "r²SCAN", "program": "our DFT code", "energy_above_hull_meV_per_atom": 8, "magnetic_order": "none"}, "run_times": {"this_property": ["Our DFT code, r²SCAN single point with density of states, 2 runs (18 atoms, 108 k-points, 1,014-point k-mesh for the density of states): 14 to 18 s each on 16 vCPUs (AMD EPYC).", "Of these, the runs added for the analysis of the shells (methods run: r²SCAN) used 3.7 vCPU-minutes.", "Of these, the runs added for the analysis of the band edges (methods run: r²SCAN) used 4.8 vCPU-minutes.", "A calculation may also rest on runs that weren't added for it."]}}